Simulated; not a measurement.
{"formula": "Ti4CSb2", "space_group": "Pbam", "property": "Mössbauer parameters", "of": {"nucleus": "121Sb"}, "method": {"name": "r²SCAN", "program": "dft", "known_error": "In our tests its isomer shifts missed 16 measured ones by 0.5 mm/s on average, and its quadrupole couplings missed 83 measured ones of various elements, three of them Sb's, by 10% in the median."}, "notes": ["The parameters are for atoms at rest. Velocities are for the γ ray of 37.13 keV. The coupling is eQVzz, for the ground level's tabulated quadrupole moment Q of −543 mb (Stone, IAEA, INDC(NDS)-0833, 2021).", "The isomer shift is against InSb, from the density at the nucleus by a straight line that is fitted to the measured shifts of 16 sites. In our tests that line put InSb itself at +0.47 mm/s, and not at zero. How well it ranks similar crystals hasn't been tested.", "Spin–orbit coupling is left out, which can move the gradients at and beside Sb. In our tests it moved some heavy elements' by next to nothing, and Bi's in Bi₂Se₃ by over half."], "values": {"sites": {"Sb": {"isomer_shift_mm_per_s": 1.34, "quadrupole_coupling_mm_per_s": 5.55, "Vzz_1e21_V_per_m2": -12.7, "asymmetry": 0.35, "Vzz_axis": "at 49° to its shortest bond (to Ti)"}}}, "structure": {"cell": {"a": 7.03, "b": 10.153, "c": 3.375}, "sites": [["Ti", "4g", 0.1273, 0.1822, 0], ["Ti", "4h", 0.1739, 0.9348, 0.5], ["C", "2a", 0, 0, 0], ["Sb", "4h", 0.0646, 0.6519, 0.5]], "relaxed_in": "r²SCAN", "starting_structure": "a calculated one from the Alexandria database"}, "ground_state": {"method": "r²SCAN", "program": "dft", "energy_above_hull_meV_per_atom": 53, "magnetic_order": "none"}, "notes_on_the_results": {"notes": ["By Löwdin's projections, Sb's valence shell holds 1.56 s and 3.76 p electrons, of which the p orbital along the axis of Vzz holds 1.34 electrons, and the two across it 1.21 each on average. These counts move charge from anions to cations, so they compare only between sites with like neighbours, and to about 0.03 electron. In our tests an imbalance of under 0.2 electron followed the gradient poorly. In a few test crystals an s electron was worth about −19 mm/s of shift, and a p electron +1."]}, "run_times": {"this_property": ["r²SCAN single point with electric field gradients, 2 runs (14 atoms): 15 s (384 k-points) and 28 s (784 k-points) on 16 vCPUs (Intel Xeon).", "r²SCAN single point (14 atoms, 384 k-points): 30 s on 16 vCPUs (Intel Xeon).", "Together these used 19 vCPU-minutes."]}}